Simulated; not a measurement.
{"material": "amorphous Al₃₆La₃₃Hf₃₁ oxynitride with 26% N", "family": "amorphous high-κ oxides", "design": {"base": "Al", "second": "Hf", "second_percent": 31, "third": "La", "third_percent": 33, "fourth": null, "fourth_percent": 0, "nitrogen": 26}, "nominal_atomic_percent": {"Al": 14.61, "Hf": 12.58, "La": 13.39, "N": 15.45, "O": 43.97}, "method": "One cell of this glass, which learned potentials quenched from the melt and DFT then relaxed. One cell's values scatter about the glass's. Springs kept the hot anions from pairing. So fast a quench leaves more disorder than a real glass has, and the composition may really crystallise or unmix. VASP then calculated the cells in r²SCAN+rVV10 at one k-point, without spin. A cell counts as relaxed if no force is over 0.15 eV/Å. A learned potential proposes how the ions follow a strain or a field, and directions in which it slides are pinned. That can leave one cell's modulus a fifth too high. The moduli are Voigt's averages, an upper bound. Neighbours are counted within 1.32 times the cation's usual distance to its three nearest anions, and their means are over the cations. The mean bond length averages each kind of bond's median. The formation energy is from the elements' crystals and molecules, whose runs had their own cutoff and k-meshes, with no correction. The electrons' responses are plain r²SCAN's. The spectrum is of independent electrons on a finer mesh, with the empty bands raised by HSE06's shift. Tauc's line is fitted where α is 30,000 to 200,000 per cm, and no gap is given where it ends well below the cells' lowest transitions. The index is at 633 nm, from ε∞ in a finite field, with that spectrum's dispersion.", "check_against_measurements": {"summary": "Against measurements on dense films and bulk glasses of oxides and oxynitrides, this method's mean error, and its root-mean-square error in a change, were: density 1% low and 5% (45 cases); Young's modulus 18% low and 21% (29 cases); index 1% high and 3% (34 cases); dielectric constant κ 3% low and 37% (76 cases); Tauc gap 13% low and 23% (31 cases, and 1 with no value). Over amorphous materials of all sorts, they were 1% high and 2% for 50 bond lengths, and 1% high and 13% for 53 coordination numbers. No formation energy or thermal conductivity was compared.", "properties": {"density": {"bar": "met", "least_change_taken_as_resolved": "12%"}, "Young's modulus": {"bar": "missed, with an error in a change of 21% (23% among films), against a bar of 11% and 64% for predicting no change", "least_change_taken_as_resolved": "26%"}, "refractive index": {"bar": "missed, with an error in a change of 4.1% among films, against a bar of 3.5% and 19% for predicting no change", "least_change_taken_as_resolved": "7%"}, "dielectric constant κ": {"bar": "missed, with an error in a change of 37% (45% among films), against a bar of 15% and 90% for predicting no change", "least_change_taken_as_resolved": "57%"}, "Tauc gap": {"bar": "missed, with an error in a change of 23%, against a bar of 9% and 39% for predicting no change", "least_change_taken_as_resolved": "26%"}, "mean bond length": {"bar": "missed, with an error in a change of 2.7% among films, against a bar of 2% and 22% for predicting no change", "least_change_taken_as_resolved": "4%"}, "mean coordination number": {"bar": "missed, with an error in a change of 13% (15% among films), against a bar of 10% and 69% for predicting no change", "least_change_taken_as_resolved": "17%"}}}, "known_limit": "In the comparison with measurements, five of nine films with much La or Zr had a calculated κ of 1.6 to 1.8 times the measured one, though two of LaLuO₃ had a third too little. So a rise in κ that comes from adding either may not be real.", "atoms_in_the_cell": {"Al": 15, "Hf": 12, "La": 14, "N": 15, "O": 45}, "density_g_per_cm3": 6.327, "youngs_modulus_gpa": 117.427, "mean_coordination": 5.488, "mean_bond_length_angstrom": 2.196, "formation_energy_ev_per_atom": -3.0, "bulk_modulus_gpa": 99.715, "shear_modulus_gpa": 45.035, "failures": [], "structure_from_the_learned_potential": {"cubic_cell_side_angstrom": 11.273, "positions_angstrom": {"Al": [[1.225, 0.28, 1.451], [10.276, 2.589, 2.249], [1.894, 2.82, 1.188], [2.733, 3.51, 4.672], [8.107, 7.97, 7.737], [5.854, 7.421, 10.432], [9.321, 4.668, 0.05], [0.865, 8.946, 3.37], [2.813, 10.828, 7.364], [6.27, 4.863, 0.634], [9.896, 3.613, 7.972], [0.107, 4.382, 5.706], [8.161, 8.988, 10.289], [3.916, 5.216, 2.376], [2.522, 0.636, 3.786]], "Hf": [[2.275, 8.354, 0.816], [10.029, 10.97, 3.572], [11.185, 2.664, 10.264], [2.091, 6.361, 5.573], [0.132, 8.983, 6.238], [7.724, 4.825, 2.981], [2.544, 3.417, 8.001], [8.475, 2.452, 5.115], [5.81, 9.969, 8.767], [3.164, 4.878, 10.74], [9.007, 6.114, 5.664], [4.865, 1.64, 6.003]], "La": [[8.419, 0.555, 0.52], [0.031, 6.106, 9.342], [5.537, 5.246, 5.943], [8.515, 0.291, 7.925], [0.431, 1.227, 6.409], [9.275, 7.737, 1.595], [0.737, 5.589, 2.106], [5.575, 9.587, 1.449], [0.042, 10.013, 9.841], [3.152, 7.879, 8.523], [5.25, 2.232, 2.375], [4.021, 9.035, 4.825], [7.806, 9.016, 4.872], [5.786, 2.695, 9.346]], "N": [[8.002, 5.339, 1.051], [5.714, 4.926, 2.56], [10.578, 9.215, 4.341], [1.245, 4.174, 11.15], [0.631, 7.958, 1.907], [7.345, 6.748, 6.529], [7.399, 10.656, 9.907], [4.651, 8.884, 10.279], [9.726, 4.238, 9.623], [3.896, 6.906, 6.126], [1.899, 4.29, 6.148], [5.228, 5.704, 10.643], [4.479, 3.066, 4.651], [0.477, 2.87, 8.236], [8.638, 2.847, 3.076]], "O": [[0.629, 3.231, 2.452], [1.514, 7.719, 10.259], [9.453, 9.589, 0.161], [7.178, 8.083, 0.277], [1.089, 7.365, 7.115], [3.457, 3.726, 1.419], [1.791, 8.127, 4.603], [1.153, 1.53, 0.165], [9.414, 0.541, 5.237], [11.248, 5.73, 4.601], [10.685, 0.819, 1.993], [7.384, 9.607, 7.161], [4.054, 0.239, 4.578], [5.781, 0.741, 8.083], [10.516, 2.943, 5.325], [7.824, 4.428, 5.143], [6.256, 3.096, 0.302], [2.685, 1.267, 2.108], [2.523, 5.353, 8.847], [5.986, 8.801, 3.702], [6.762, 1.448, 5.428], [1.731, 10.445, 5.983], [3.005, 6.289, 1.216], [2.945, 1.338, 7.25], [1.486, 10.184, 0.422], [10.053, 0.902, 9.864], [9.308, 8.18, 9.141], [9.809, 3.001, 0.605], [8.458, 10.24, 2.735], [2.754, 5.147, 3.737], [1.806, 1.969, 4.62], [9.622, 7.93, 6.505], [4.731, 3.412, 7.361], [3.474, 9.076, 2.293], [3.592, 3.105, 9.813], [10.643, 10.42, 7.422], [6.246, 0.431, 1.435], [1.241, 10.742, 3.184], [8.525, 6.642, 3.712], [10.427, 6.077, 0.343], [10.259, 5.041, 6.979], [1.989, 10.021, 8.643], [6.787, 8.014, 9.015], [4.276, 9.83, 7.242], [8.659, 2.571, 7.314]]}}, "structure_relaxed_by_dft": {"cubic_cell_side_angstrom": 11.248, "positions_angstrom": {"Al": [[1.239, 0.298, 1.434], [10.26, 2.603, 2.259], [1.892, 2.837, 1.191], [2.698, 3.485, 4.653], [8.097, 7.954, 7.724], [5.851, 7.384, 10.398], [9.292, 4.676, 0.051], [0.848, 8.901, 3.365], [2.778, 10.786, 7.296], [6.278, 4.826, 0.641], [9.868, 3.606, 7.956], [0.103, 4.36, 5.683], [8.126, 8.988, 10.272], [3.909, 5.199, 2.37], [2.479, 0.591, 3.825]], "Hf": [[2.29, 8.36, 0.793], [10.073, 10.959, 3.549], [11.152, 2.666, 10.255], [2.069, 6.336, 5.554], [0.138, 8.962, 6.248], [7.701, 4.834, 2.992], [2.552, 3.395, 7.981], [8.445, 2.429, 5.1], [5.792, 9.947, 8.729], [3.187, 4.865, 10.707], [8.99, 6.087, 5.663], [4.843, 1.612, 6.015]], "La": [[8.376, 0.605, 0.558], [0.071, 6.055, 9.318], [5.505, 5.219, 5.919], [8.49, 0.293, 7.927], [0.397, 1.222, 6.431], [9.273, 7.739, 1.601], [0.759, 5.592, 2.076], [5.6, 9.542, 1.454], [0.005, 9.973, 9.832], [3.147, 7.841, 8.479], [5.21, 2.203, 2.423], [4.028, 9.002, 4.792], [7.845, 9.049, 4.851], [5.817, 2.712, 9.326]], "N": [[7.992, 5.345, 1.073], [5.699, 4.899, 2.545], [10.555, 9.19, 4.349], [1.248, 4.193, 11.124], [0.616, 7.962, 1.867], [7.331, 6.698, 6.567], [7.337, 10.666, 9.916], [4.627, 8.826, 10.245], [9.663, 4.224, 9.602], [3.872, 6.903, 6.134], [1.892, 4.261, 6.136], [5.251, 5.657, 10.6], [4.449, 3.038, 4.645], [0.469, 2.905, 8.231], [8.611, 2.85, 3.065]], "O": [[0.639, 3.243, 2.468], [1.522, 7.683, 10.239], [9.409, 9.595, 0.168], [7.166, 8.048, 0.275], [1.061, 7.316, 7.101], [3.455, 3.72, 1.409], [1.797, 8.087, 4.571], [1.185, 1.551, 0.156], [9.378, 0.522, 5.203], [11.217, 5.716, 4.581], [10.673, 0.841, 1.951], [7.349, 9.594, 7.154], [4.035, 0.221, 4.593], [5.761, 0.749, 8.044], [10.476, 2.924, 5.318], [7.814, 4.413, 5.136], [6.312, 3.058, 0.297], [2.67, 1.266, 2.147], [2.533, 5.336, 8.827], [6.002, 8.755, 3.695], [6.727, 1.426, 5.402], [1.72, 10.458, 5.877], [3.026, 6.29, 1.209], [2.908, 1.323, 7.264], [1.516, 10.189, 0.387], [10.036, 0.898, 9.849], [9.305, 8.241, 9.111], [9.804, 3.027, 0.617], [8.48, 10.231, 2.723], [2.752, 5.134, 3.732], [1.77, 1.943, 4.632], [9.577, 7.927, 6.478], [4.696, 3.395, 7.332], [3.487, 9.07, 2.281], [3.613, 3.093, 9.791], [10.59, 10.419, 7.389], [6.234, 0.422, 1.519], [1.194, 10.702, 3.148], [8.509, 6.636, 3.718], [10.402, 6.075, 0.328], [10.242, 5.023, 6.959], [1.882, 9.917, 8.489], [6.798, 8.024, 9.016], [4.256, 9.826, 7.217], [8.64, 2.553, 7.293]]}}, "run_times": ["melt and quench on the learned potential PET-MAD-S 1.6 (with VASP's single points, to correct its pressure), 6 runs (96 to 101 atoms): 7,631 to 8,719 s each on 4 vCPUs (AMD EPYC).", "r²SCAN+rVV10 relaxation in VASP, 6 runs (96 to 101 atoms): 594 to 1,578 s each on 16 vCPUs (AMD EPYC, Intel Xeon).", "r²SCAN response to a field in VASP, 4 runs (96 to 99 atoms): 1,276 to 2,830 s each on 16 vCPUs (AMD EPYC, Intel Xeon).", "r²SCAN+rVV10 force constants in VASP, 4 runs (96 to 99 atoms): 608 to 2,273 s each on 16 vCPUs (AMD EPYC, Intel Xeon).", "r²SCAN+rVV10 elastic constants in VASP, 6 runs (96 to 101 atoms): 1,323 to 3,138 s each on 16 vCPUs (AMD EPYC, Intel Xeon).", "HSE06 levels in VASP, 4 runs (96 to 99 atoms): 352 to 442 s each on 16 vCPUs (AMD EPYC).", "r²SCAN optical spectrum in VASP, 4 runs (96 to 99 atoms): 651 to 1,446 s each on 16 vCPUs (AMD EPYC, Intel Xeon)."]}